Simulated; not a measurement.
{"formula": "Sr2Fe(PO4)3", "space_group": "C2/c", "property": "band gap", "method": {"name": "HSE06, without phonons or spin–orbit coupling", "program": "dft", "known_error": "In our tests on 44 magnetic insulators of 3d metals, HSE06 missed the measured gap, mostly an edge of absorption, by 0.7 eV on average, and was usually too wide."}, "notes": ["Whether the gap is direct is judged in the zone of the magnetic cell, which is twice as large as the crystal's primitive cell and folds its bands.", "The remaining notes are on the crystal's structure and ground state.", "r²SCAN+U can choose the wrong magnetic order, or give one to a crystal that really has none."], "structure": {"cell": {"a": 11.135, "b": 11.469, "c": 8.884, "beta": 125.44}, "sites": [["Sr", "8f", 0.2028, 0.0391, 0.2959], ["Fe", "4c", 0.25, 0.25, 0], ["P", "4e", 0, 0.5198, 0.25], ["P", "8f", 0.0578, 0.1944, 0.5459], ["O", "8f", 0.0664, 0.4439, 0.172], ["O", "8f", 0.0887, 0.0887, 0.4681], ["O", "8f", 0.1111, 0.198, 0.0545], ["O", "8f", 0.1136, 0.3095, 0.5191], ["O", "8f", 0.136, 0.4078, 0.8938], ["O", "8f", 0.1328, 0.173, 0.7546]], "relaxed_in": "r²SCAN+U (U = 2.5 eV on Fe)", "starting_structure": "a calculated one from the Materials Project"}, "values": {"band_gap_eV": 1.98, "gap_type": "indirect, but nearly direct", "least_direct_gap_eV": 2.0, "sizes_of_the_largest_moments_within_atomic_spheres_μB": {"Fe": 4.08, "O": 0.41}}, "ground_state": {"method": "r²SCAN+U", "program": "dft", "energy_above_hull_meV_per_atom": 133, "band_gap_eV": 0.96, "magnetic_order": "antiferromagnetic"}, "run_times": {"this_property": ["HSE06 single point with band energies (72 atoms, 6 k-points, bands at 9 k-points, spin-polarised): 1.8 min on 32 vCPUs (AMD EPYC)."]}}